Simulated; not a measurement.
{"formula": "Ag2SnTeS2", "space_group": "Imm2", "property": "relaxed structure and formation energy", "method": {"name": "r²SCAN+rVV10", "program": "dft", "known_error": "On compounds with a large volume per atom in our tests, it missed measured formation enthalpies by 0.06 eV per atom and volumes by 1.7% on average. Its competing phases and elements may have used one too. Put on one zero, their energies agreed within 0.13 meV per atom in nine of ten, but about one magnetic run in fifty ended in another state."}, "notes": ["A learned potential took the relaxation's first steps, and DFT finished it. No distortion of lower symmetry was looked for, except any that an order of spins or orbitals brings, so the crystal may be unstable against one.", "The values with spin–orbit coupling rest on a further run, with no atom moved. All the others leave it out.", "The hull is built from a list of measured and predicted phases of these elements, in the same method. Most of those were relaxed by a learned potential and then loosely by DFT, which in a few left the potential's cell as it was.", "In our tests the cohesive energies of 22 transition metals missed by 0.4 eV per atom on average, and a compound carries its elements' errors in proportion.", "The formation energy is relative to fcc Ag, grey Sn, trigonal Te and orthorhombic S₈.", "Our list of phases has no other structure of this formula, so none was compared.", "r²SCAN+rVV10 puts Cu's and Ag's filled d levels too high, so such a compound's gap is typically 0.6 to 1.1 eV too narrow, and can close."], "caution": "Some of these results are doubtful; see the notes after them.", "structure": {"cell": {"a": 4.295, "b": 12.346, "c": 6.053}, "sites": [["Ag", "4d", 0, 0.3155, 0], ["Sn", "2a", 0, 0, 0.0825], ["Te", "2b", 0, 0.5, 0.284], ["S", "4d", 0, 0.1661, 0.286]], "relaxed_in": "r²SCAN+rVV10", "before_relaxation": {"source": "a calculated one, made by putting other elements into a structure from the Materials Project or the Crystallography Open Database and relaxing it with the learned potential PET-OMat", "space_group": "Imm2", "cell": {"a": 4.386, "b": 12.567, "c": 6.068}, "sites": [["Ag", "4d", 0, 0.3155, 0], ["Sn", "2a", 0, 0, 0.0821], ["Te", "2b", 0, 0.5, 0.2822], ["S", "4d", 0, 0.1658, 0.2872]]}}, "values": {"formation_energy_eV_per_atom": -0.235, "energy_above_hull_meV_per_atom": 67, "cohesive_energy_eV_per_atom": 3.31, "band_gap_eV": 0.34, "gap_is_direct": true, "least_direct_gap_eV": 0.34, "density_g_per_cm3": 5.44, "volume_Å3_per_atom": 26.74, "magnetic_order": "none", "formation_energy_with_spin_orbit_eV_per_atom": -0.23, "band_gap_with_spin_orbit_eV": 0.34, "least_direct_gap_with_spin_orbit_eV": 0.34, "dimensions_of_bonding": 3, "is_polar": true, "nearest_neighbours_Å": {"Sn–S": 2.39, "Ag–S": 2.52, "Sn–Te": 2.81}, "neighbours": {"Ag": "3 S (2 at 2.52 and 1 at 2.53 Å) and 1 Te at 2.85 Å [AgS₃Te, with angles of 100, 104, 115 and 117°]", "Sn": "2 S at 2.39 Å (118° apart) and 2 Te at 2.81 Å [SnS₂Te₂ tetrahedron, angles 100 to 118°]", "Te": "2 Sn at 2.81 Å and 2 Ag at 2.85 Å", "S": "1 Sn at 2.39 Å and 3 Ag (2 at 2.52 and 1 at 2.53 Å)"}, "shortest_distances_of_other_pairs_Å": {"Ag–Sn": 3.93}, "lowest_mixture_of_other_formulas": [{"formula": "Ag2Te", "space_group": "P2_1/c", "share_of_atoms": 0.5, "formation_energy_eV_per_atom": -0.081, "structure_is_from": "the Materials Project"}, {"formula": "SnS2", "space_group": "P-3m1", "share_of_atoms": 0.5, "formation_energy_eV_per_atom": -0.521, "structure_is_from": "the Materials Project"}], "energy_above_that_mixture_meV_per_atom": 67}, "notes_on_the_results": {"notes": ["With a gap as narrow as this crystal's, r²SCAN+rVV10 can put the wrong valley lowest, as it does in Ge.", "Through its 1 Te and 3 S, Ag shares corners with 7 Ag (Ag–S/Te–Ag 106 to 117°) and 5 Sn. Through its 2 Te and 2 S, Sn shares corners with 10 Ag and 2 Sn (Sn–Te–Sn 100°).", "No moments survive from a start with parallel spins.", "The band gap is direct, at Γ.", "Spin–orbit coupling changes the gap by at most a third, and on average narrows the direct gaps by under a third of the least one, so the bands are taken not to be inverted by it."]}, "run_times": {"relaxation_and_ground_state": ["The learned potential PET-MAD, first guess at the structure, which DFT may not use (6 atoms): 9 s on 4 vCPUs (Intel Xeon).", "r²SCAN+rVV10 single point, 6 runs (6 atoms): from 4 s (64 k-points) to 15 s (243 k-points) on 4 vCPUs, summing to 56 s.", "r²SCAN+rVV10 relaxation (6 atoms, 120 k-points, 7 steps): 29 s on 4 vCPUs (Intel Xeon Platinum 8488C).", "r²SCAN+rVV10 single point with band energies, 4 runs (6 atoms, 135 k-points): from 6 s (bands at 5 k-points) to 18 s (bands at 150 k-points) on 4 vCPUs, summing to 43 s.", "r²SCAN+rVV10+SOC single point with band energies (6 atoms, 64 k-points, bands at 8 k-points): 36 s on 4 vCPUs (Intel Xeon Platinum 8375C).", "r²SCAN+rVV10+SOC single point with band energies (6 atoms, 64 k-points, with a search for the band edges over many further k-points): 3 s on one H100 GPU.", "Together these used 12 vCPU-minutes and 3 s of an H100."]}}